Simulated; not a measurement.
{"series": "Ions by the loss of CO from M(CO)(PMe3), in the gas", "what_changes": "the central atom, M", "about": "These values are gathered from the members' own records, and the series may have further members that aren't given here. A pair of members is compared in the methods that have both. The methods disagree on it if two put it in opposite orders, each by more than any stated margin, and it's otherwise too close to tell if one is within that margin. Signs are counted likewise. A percentage is null where the mean size is within the margin. Agreement between methods doesn't show that they're right.", "quantities": [{"quantity": "the threshold at 0 K of dissociative ionisation, in eV", "methods_and_checks": ["A threshold is the least energy that an electron has to bring for the parts at rest, with no barrier or resonance calculated, and a negative one means that the step gives out energy. Single points in PySCF, in a triple-zeta basis with diffuse functions (quadruple zeta for CCSD(T)), on ωB97X-D3(BJ) structures, with a shared spin–orbit shift and, unless the value is vertical, zero-point energy. A member may never have been made. Each ion has the lowest form that any start reached. Other isomers weren't searched for, and may lie lower. The check that follows covers only the members that are marked as within it. On 16 measured thresholds of dissociative ionisation (of halomethanes, three hydrides and three carbonyls), ωB97M-V is off by a mean of 0.25 eV (2.1%), which passes the limit of 3% that was set beforehand, as do its trends."], "members": [{"member": "e⁻ + Mo(CO)(PMe3) → Mo(PMe3)⁺ + CO + 2 e⁻", "note": "CCSD(T) is unsure, since its triples move it by 0.79 eV for this value. In the reference determinant of B2GP-PLYP-D3(BJ), Mo(CO)(PMe3) is a mixture of spins (⟨S²⟩ is 2.21, against 2.00 for a pure triplet), which makes B2GP-PLYP-D3(BJ) less sure.", "ωB97M-V": 6.26, "PBE0-D3(BJ)": 6.64, "r²SCAN-D4": 6.86, "B2GP-PLYP-D3(BJ)": 6.76, "CCSD(T)": 6.59}, {"member": "e⁻ + Ru(CO)(PMe3) → Ru(PMe3)⁺ + CO + 2 e⁻", "note": "ωB97M-V is 0.62 eV from CCSD(T) for this value, so the main value is unsure. CCSD(T) is unsure, since its triples move it by 0.94 eV for this value. Its own record has more doubts.", "ωB97M-V": 7.5, "PBE0-D3(BJ)": 7.89, "r²SCAN-D4": 8.3, "B2GP-PLYP-D3(BJ)": 8.41, "CCSD(T)": 8.12}, {"member": "e⁻ + Rh(CO)(PMe3) → Rh(PMe3)⁺ + CO + 2 e⁻", "ωB97M-V": 7.73, "PBE0-D3(BJ)": 7.9, "r²SCAN-D4": 8.13, "B2GP-PLYP-D3(BJ)": 8.18, "CCSD(T)": 8.04}, {"member": "e⁻ + Ir(CO)(PMe3) → Ir(PMe3)⁺ + CO + 2 e⁻", "ωB97M-V": 8.78, "PBE0-D3(BJ)": 9.05, "r²SCAN-D4": 9.25, "B2GP-PLYP-D3(BJ)": 9.2, "CCSD(T)": 9.03}, {"member": "e⁻ + Ni(CO)(PMe3) → Ni(PMe3)⁺ + CO + 2 e⁻", "note": "ωB97M-V is 0.95 eV from CCSD(T) for this value, so the main value is unsure. CCSD(T) is unsure, since its triples move it by 1.30 eV for this value. Its own record has more doubts.", "ωB97M-V": 7.25, "PBE0-D3(BJ)": 7.55, "r²SCAN-D4": 8.45, "B2GP-PLYP-D3(BJ)": 9.16, "CCSD(T)": 8.19}], "agreement": {"margin": 0.05, "all methods": {"on_each_member's_sign": {"agree": 5, "disagree": 0}, "on_each_pair's_order": {"agree": 6, "disagree": 3, "too_close_to_tell": 1}}, "PBE0-D3(BJ) against ωB97M-V": {"on_each_member's_sign": {"agree": 5, "disagree": 0}, "on_each_pair's_order": {"agree": 9, "disagree": 0, "too_close_to_tell": 1}, "mean_difference": 0.302, "mean_absolute_difference_as_percent_of_the_mean_size": 4.0, "mean_absolute_difference_in_changes_between_members_as_percent_of_their_mean_size": 10.0}, "r²SCAN-D4 against ωB97M-V": {"on_each_member's_sign": {"agree": 5, "disagree": 0}, "on_each_pair's_order": {"agree": 7, "disagree": 3}, "mean_difference": 0.694, "mean_absolute_difference_as_percent_of_the_mean_size": 9.2, "mean_absolute_difference_in_changes_between_members_as_percent_of_their_mean_size": 35.0}, "B2GP-PLYP-D3(BJ) against ωB97M-V": {"on_each_member's_sign": {"agree": 5, "disagree": 0}, "on_each_pair's_order": {"agree": 6, "disagree": 3, "too_close_to_tell": 1}, "mean_difference": 0.838, "mean_absolute_difference_as_percent_of_the_mean_size": 11.2, "mean_absolute_difference_in_changes_between_members_as_percent_of_their_mean_size": 62.3}, "CCSD(T) against ωB97M-V": {"on_each_member's_sign": {"agree": 5, "disagree": 0}, "on_each_pair's_order": {"agree": 7, "disagree": 3}, "mean_difference": 0.49, "mean_absolute_difference_as_percent_of_the_mean_size": 6.5, "mean_absolute_difference_in_changes_between_members_as_percent_of_their_mean_size": 30.6}}}, {"quantity": "the threshold at 0 K of dissociative attachment, with the electron on what remains, in eV", "methods_and_checks": ["A threshold is the least energy that an electron has to bring for the parts at rest, with no barrier or resonance calculated, and a negative one means that the step gives out energy. Single points in PySCF, in a triple-zeta basis with diffuse functions (quadruple zeta for CCSD(T)), on ωB97X-D3(BJ) structures, with a shared spin–orbit shift and, unless the value is vertical, zero-point energy. A member may never have been made. Each ion has the lowest form that any start reached. Other isomers weren't searched for, and may lie lower. Thresholds of attachment aren't checked against measurements."], "members": [{"member": "e⁻ + Mo(CO)(PMe3) → Mo(PMe3)⁻ (as loosely held pieces) + CO", "note": "Mo(PMe3)⁻ has 1 stretched or broken Mo–P bond (5.03 Å). Without the long bond, its pieces are Mo (Hirshfeld charge -0.84) and C3H9P (Hirshfeld charge -0.16). So this value isn't comparable with an intact ion's. CCSD(T) is unsure, since its triples move it by 0.61 eV for this value. In the reference determinant of B2GP-PLYP-D3(BJ), Mo(CO)(PMe3) is a mixture of spins (⟨S²⟩ is 2.21, against 2.00 for a pure triplet), which makes B2GP-PLYP-D3(BJ) less sure.", "ωB97M-V": 0.96, "PBE0-D3(BJ)": 1.64, "r²SCAN-D4": 1.78, "B2GP-PLYP-D3(BJ)": 1.71, "CCSD(T)": 1.14}, {"member": "e⁻ + Ru(CO)(PMe3) → Ru(PMe3)⁻ + CO", "note": "The triplet of Ru(CO)(PMe3) lies too close to its singlet to be sure of its spin. In ωB97M-V, Ru(PMe3)⁻ is a mixture of spins (⟨S²⟩ is 1.22, against 0.75 for a pure doublet), and no energy is corrected for that.", "ωB97M-V": 1.62, "PBE0-D3(BJ)": 1.94, "r²SCAN-D4": 2.02, "B2GP-PLYP-D3(BJ)": 2.33, "CCSD(T)": 1.78}, {"member": "e⁻ + Rh(CO)(PMe3) → Rh(PMe3)⁻ + CO", "note": "ωB97M-V is 0.45 eV from CCSD(T) for this value, so the main value is unsure.", "ωB97M-V": 1.65, "PBE0-D3(BJ)": 1.68, "r²SCAN-D4": 1.58, "B2GP-PLYP-D3(BJ)": 1.28, "CCSD(T)": 1.2}, {"member": "e⁻ + Ir(CO)(PMe3) → Ir(PMe3)⁻ + CO", "note": "ωB97M-V is 0.61 eV from CCSD(T) for this value, so the main value is unsure. The spin–orbit shift, which is only rough for a transition metal's ions, is 0.34 eV for this value. Its own record has more doubts.", "ωB97M-V": 2.4, "PBE0-D3(BJ)": 2.45, "r²SCAN-D4": 2.41, "B2GP-PLYP-D3(BJ)": 2.04, "CCSD(T)": 1.79}, {"member": "e⁻ + Ni(CO)(PMe3) → Ni(PMe3)⁻ (as loosely held pieces) + CO", "note": "Ni(PMe3)⁻ has 1 stretched or broken Ni–P bond (4.70 Å). Without the long bond, its pieces are Ni (Hirshfeld charge -0.81) and C3H9P (Hirshfeld charge -0.19). So this value isn't comparable with an intact ion's. ωB97M-V is 0.78 eV from CCSD(T) for this value, so the main value is unsure. CCSD(T) is unsure, since its triples move it by 1.03 eV for this value. Its own record has more doubts.", "ωB97M-V": 1.78, "PBE0-D3(BJ)": 2.04, "r²SCAN-D4": 2.87, "B2GP-PLYP-D3(BJ)": 3.72, "CCSD(T)": 2.56}], "agreement": {"margin": 0.05, "all methods": {"on_each_member's_sign": {"agree": 5, "disagree": 0}, "on_each_pair's_order": {"agree": 6, "disagree": 3, "too_close_to_tell": 1}}, "PBE0-D3(BJ) against ωB97M-V": {"on_each_member's_sign": {"agree": 5, "disagree": 0}, "on_each_pair's_order": {"agree": 8, "disagree": 0, "too_close_to_tell": 2}, "mean_difference": 0.268, "mean_absolute_difference_as_percent_of_the_mean_size": 15.9, "mean_absolute_difference_in_changes_between_members_as_percent_of_their_mean_size": 51.6}, "r²SCAN-D4 against ωB97M-V": {"on_each_member's_sign": {"agree": 5, "disagree": 0}, "on_each_pair's_order": {"agree": 7, "disagree": 2, "too_close_to_tell": 1}, "mean_difference": 0.45, "mean_absolute_difference_as_percent_of_the_mean_size": 28.4, "mean_absolute_difference_in_changes_between_members_as_percent_of_their_mean_size": 103.0}, "B2GP-PLYP-D3(BJ) against ωB97M-V": {"on_each_member's_sign": {"agree": 5, "disagree": 0}, "on_each_pair's_order": {"agree": 6, "disagree": 3, "too_close_to_tell": 1}, "mean_difference": 0.534, "mean_absolute_difference_as_percent_of_the_mean_size": 49.1, "mean_absolute_difference_in_changes_between_members_as_percent_of_their_mean_size": 188.5}, "CCSD(T) against ωB97M-V": {"on_each_member's_sign": {"agree": 5, "disagree": 0}, "on_each_pair's_order": {"agree": 7, "disagree": 1, "too_close_to_tell": 2}, "mean_difference": 0.012, "mean_absolute_difference_as_percent_of_the_mean_size": 25.9, "mean_absolute_difference_in_changes_between_members_as_percent_of_their_mean_size": 112.2}}}]}